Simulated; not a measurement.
{"formula": "ScMg2Ni9", "space_group": "R-3m", "property": "relaxed structure and formation energy", "method": {"name": "r²SCAN", "program": "dft", "known_error": "On magnetic metals in our tests, it missed measured formation enthalpies by 0.08 eV per atom and volumes by 2% on average. Its competing phases and elements may have used any of our builds. Put on one zero, their energies agreed within 0.13 meV per atom in nine of ten, but about one magnetic run in fifty ended in another state."}, "notes": ["A learned potential took the relaxation's first steps, and DFT finished it. No distortion of lower symmetry was looked for, except any that an order of spins or orbitals brings, so the crystal may be unstable against one.", "The hull is built from a list of measured and predicted phases of these elements, in the same method. Most of those were relaxed by a learned potential and then loosely by DFT, which in a few left the potential's cell as it was.", "In our tests the cohesive energies of 22 transition metals missed by 0.4 eV per atom on average, and a compound carries its elements' errors in proportion.", "The states at the Fermi level are averaged over about 0.1 eV.", "A label such as Ni1 counts that element's sites, in the structure's order.", "The formation energy is relative to hcp Sc (ferromagnetic in r²SCAN, unlike the real metal; the moments lower that metal by about 40 meV per Sc atom), hcp Mg and ferromagnetic fcc Ni.", "Our list of phases has no other structure of this formula, so none was compared."], "caution": "Some of these results are doubtful; see the notes after them.", "structure": {"cell": {"a": 4.735, "c": 23.388}, "sites": [["Sc", "3a", 0, 0, 0], ["Mg", "6c", 0, 0, 0.1428], ["Ni", "3b", 0, 0, 0.5], ["Ni", "6c", 0, 0, 0.3337], ["Ni", "18h", 0.1655, 0.8345, 0.2499]], "relaxed_in": "r²SCAN", "before_relaxation": {"source": "a calculated one from the Alexandria database", "space_group": "R-3m", "cell": {"a": 4.788, "c": 23.609}, "sites": [["Sc", "3a", 0, 0, 0], ["Mg", "6c", 0, 0, 0.1427], ["Ni", "3b", 0, 0, 0.5], ["Ni", "6c", 0, 0, 0.3337], ["Ni", "18h", 0.1655, 0.8345, 0.2496]]}}, "values": {"formation_energy_eV_per_atom": -0.22, "energy_above_hull_meV_per_atom": 13, "cohesive_energy_eV_per_atom": 4.33, "band_gap_eV": 0.0, "states_at_fermi_level_per_eV_per_atom": 0.66, "unenhanced_sommerfeld_coefficient_mJ_per_K2_per_mol_of_atoms": 1.55, "density_g_per_cm3": 6.82, "volume_Å3_per_atom": 12.61, "magnetic_order": "ferromagnetic", "kind_of_order_is_decided_in_this_method": true, "net_moment_μB_per_formula_unit": 3.25, "dimensions_of_bonding": 3, "is_polar": false, "nearest_neighbours_Å": {"Ni–Ni": 2.35, "Sc–Ni": 2.73, "Mg–Ni": 2.74}, "neighbours": {"Sc": "18 Ni (6 at 2.73 and 12 at 3.07 Å) and 2 Mg at 3.34 Å", "Mg": "12 Ni (6 at 2.74, 3 at 2.79 and 3 at 2.85 Å), 3 Mg at 2.95 Å and 1 Sc at 3.34 Å", "Ni1": "6 Ni at 2.38 Å and 6 Mg at 2.79 Å [icosahedron]", "Ni2": "9 Ni (6 at 2.38 and 3 at 2.73 Å) and 3 Sc at 2.73 Å", "Ni3": "7 Ni (2 at 2.35 and 5 at 2.38 Å), 3 Mg (2 at 2.74 and 1 at 2.85 Å) and 2 Sc at 3.07 Å [icosahedron]"}, "lowest_mixture_of_other_formulas": [{"formula": "ScMgNi4", "space_group": "F-43m", "share_of_atoms": 0.5, "formation_energy_eV_per_atom": -0.381, "structure_is_by_analogy": true}, {"formula": "MgNi2", "space_group": "P6_3/mmc", "share_of_atoms": 0.25, "formation_energy_eV_per_atom": -0.167, "structure_is_from": "the Materials Project"}, {"formula": "Ni", "share_of_atoms": 0.25}], "energy_above_that_mixture_meV_per_atom": 13}, "notes_on_the_results": {"notes": ["The relaxed crystal is itself among the listed phases, one from Alexandria.", "DFT often gives a metal weak moments that the real one lacks, so this one's may not be real."]}, "run_times": {"relaxation_and_ground_state": ["The learned potential PET-OMat, first guess at the structure, which DFT may not use (12 atoms): 9 s on 4 vCPUs (AMD EPYC).", "r²SCAN single point, 9 runs (12 atoms): from 14 s (256 k-points, light settings) to 66 s (256 k-points, spin-polarised, light settings) on 4 vCPUs (Intel Xeon), summing to 5.4 min.", "r²SCAN single point, 5 runs (spin-polarised): from 11 s (12 atoms, 784 k-points) to 87 s (24 atoms, 392 k-points) on 16 vCPUs, summing to 3.0 min.", "r²SCAN relaxation, 2 runs (spin-polarised, 5 steps): 13 s (12 atoms, 256 k-points) and 29 s (24 atoms, 128 k-points) on 16 vCPUs (AMD EPYC).", "r²SCAN single point, 3 runs (24 atoms, 128 k-points, spin-polarised, light settings): 17 to 27 s each on 16 vCPUs, summing to 65 s.", "r²SCAN single point with band energies (12 atoms, 784 k-points, bands at 154 k-points, spin-polarised): 49 s on 16 vCPUs (Intel Xeon).", "Together these used 1.9 vCPU-hours."]}}